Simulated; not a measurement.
{"formula": "RbScPo2", "space_group": "R-3m", "property": "effective masses", "method": {"name": "r²SCAN+rVV10 without spin–orbit coupling or phonons, as the bare bands' conductivity masses, averaged over each edge's carriers at 300 K", "program": "The DFT code and BoltzTraP2 26.3.1", "known_error": "In our tests on two lead chalcogenides, of whose gaps spin–orbit coupling takes much, masses without it were about four times the measured ones or more."}, "notes": ["A carrier's mass is the harmonic mean over directions.", "The distance to the next band is the least at one k-point, among the states within 0.1 eV of the edge.", "Spin–orbit coupling splits a degenerate valence top, and can make the holes' density-of-states mass lighter.", "Coordinates of k are in the reciprocal axes of the conventional cell.", "The remaining notes are on the crystal's structure and ground state.", "Nearly all the compounds of Po from which the hull is built are copies of like elements' compounds, so a missing competing phase is likelier than usual.", "The ground state's two gaps alone don't show whether spin–orbit coupling has inverted the bands.", "Without spin–orbit coupling, the gap in r²SCAN+rVV10 of a compound of Pb, Bi or Po can be far wider than the real one, as it is in PbTe and Bi₂Te₃.", "With spin–orbit coupling a gap in r²SCAN+rVV10 is usually too narrow, unless the bands are inverted, so it needn't be nearer the real one than the gap without."], "caution": "Some of these results are doubtful; see the notes after them.", "values": {"electron_mass_mₑ": 0.71, "electron_masses_by_direction_mₑ": {"in the ab plane": 0.58, "along c": 1.3}, "electron_density_of_states_mass_mₑ": 2.1, "effective_density_of_conduction_states_at_300_K_per_cm3": 7.5e+19, "conduction_bottom_at": "zone-boundary point k = (0, 0.5, 1)", "distance_to_the_next_conduction_band_eV": 0.88, "hole_mass_mₑ": 0.37, "hole_masses_by_direction_mₑ": {"in the ab plane": 0.26, "along c": 2.4}, "hole_density_of_states_mass_mₑ": 0.8, "effective_density_of_valence_states_at_300_K_per_cm3": 1.8e+19, "valence_top_at": "Γ", "distance_to_the_next_valence_band_eV": 0.0}, "structure": {"cell": {"a": 4.409, "c": 25.734}, "sites": [["Rb", "3a", 0, 0, 0], ["Sc", "3b", 0, 0, 0.5], ["Po", "6c", 0, 0, 0.2313]], "relaxed_in": "r²SCAN+rVV10", "starting_structure": "a calculated one, made by putting other elements into a structure from the Materials Project or the Crystallography Open Database, with its cell estimated from like compounds, by learned potentials and a fit to DFT's volumes"}, "ground_state": {"method": "r²SCAN+rVV10", "program": "dft", "energy_above_hull_meV_per_atom": 0, "magnetic_order": "none"}, "notes_on_the_results": {"notes": ["Spin–orbit coupling, which is left out, takes much of HSE06's gap, so the real masses may be far from these, and even several times lighter.", "Two bands meet at the valence top, to within 5 meV."]}, "run_times": {"this_property": ["r²SCAN+rVV10 single point with band energies, 3 runs (4 atoms, 196 k-points): from 18 s (bands at 50 k-points) to 37 s (bands at 239 k-points) on 4 vCPUs (Intel Xeon), summing to 87 s.", "r²SCAN+rVV10 single point with band energies, 3 runs (4 atoms, 196 k-points): from 5 s (bands at 254 k-points) to 16 s (bands at 320 k-points) on 16 vCPUs, summing to 27 s.", "BoltzTraP2, band interpolation and Boltzmann transport (4 atoms, 4 bands, 737 irreducible k-points): 39 s on 4 vCPUs (AMD EPYC).", "Together these used 16 vCPU-minutes."]}}